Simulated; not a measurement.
{"formula": "Co5GaAl4", "space_group": "P4/mmm", "property": "magnetic ground state among collinear orders", "method": {"name": "r²SCAN", "program": "dft", "known_error": "On metals of V to Ni other than oxides and halides in our tests, it told rightly whether a magnet has a net moment or is an antiferromagnet in 82 of 96, made strong magnets' net moments 14% too large on average, and gave moments to 13 of 22 that have no magnetic order. Its competing phases and elements may have used one too. Put on one zero, their energies agreed within 0.13 meV per atom in nine of ten, but about one magnetic run in fifty ended in another state."}, "notes": ["The moments are spins alone, and a site's is that within a sphere whose radius is about 0.4 of its atom's shortest bond.", "A label such as Co1 counts that element's sites, in the structure's order.", "r²SCAN can give a metal moments that are too large, or that the real one lacks, and can choose the wrong order."], "caution": "Some of these results are doubtful; see the notes after them.", "structure": {"cell": {"a": 2.854, "c": 14.05}, "sites": [["Co", "1a", 0, 0, 0], ["Co", "2g", 0, 0, 0.1997], ["Co", "2g", 0, 0, 0.3998], ["Ga", "1d", 0.5, 0.5, 0.5], ["Al", "2h", 0.5, 0.5, 0.0998], ["Al", "2h", 0.5, 0.5, 0.299]], "relaxed_in": "r²SCAN", "starting_structure": "a calculated one from the Open Quantum Materials Database"}, "values": {"magnetic_order": "antiferromagnetic", "kind_of_order_is_decided_in_this_method": true, "net_moment_μB_per_formula_unit": 0.0, "site_moments_μB": {"Co1": [0.62, -0.62], "Co2": [0.6, -0.6], "Co3": [0.69, -0.69]}, "list_of_orders": [{"order": "spins opposed in all of the Co1–Co2 pairs at 2.80 Å, all of the Co2–Co3 pairs at 2.81 Å, all of the Co3–Co3 pairs at 2.81 Å, none of the Co1–Co1 pairs at 2.85 Å, none of the Co3–Co3 pairs at 2.85 Å and none of the Co1–Co3 pairs at 5.61 Å", "energy_meV_per_magnetic_atom": -10.5}, {"order": "the ground state's order (spins opposed in all of the Co1–Co2 pairs at 2.80 Å, all of the Co2–Co3 pairs at 2.81 Å, all of the Co3–Co3 pairs at 2.81 Å, half of the Co1–Co1 pairs at 2.85 Å, half of the Co3–Co3 pairs at 2.85 Å and none of the Co1–Co3 pairs at 5.61 Å)", "energy_meV_per_magnetic_atom": -9.7}, {"order": "spins opposed in all of the Co1–Co2 pairs at 2.80 Å, all of the Co2–Co3 pairs at 2.81 Å, none of the Co3–Co3 pairs at 2.81 Å, half of the Co1–Co1 pairs at 2.85 Å, half of the Co3–Co3 pairs at 2.85 Å and none of the Co1–Co3 pairs at 5.61 Å", "energy_meV_per_magnetic_atom": -6.5}, {"order": "spins opposed in all of the Co1–Co2 pairs at 2.80 Å, all of the Co2–Co3 pairs at 2.81 Å, none of the Co3–Co3 pairs at 2.81 Å, none of the Co1–Co1 pairs at 2.85 Å, none of the Co3–Co3 pairs at 2.85 Å and none of the Co1–Co3 pairs at 5.61 Å (0.5 μB on Co)", "energy_meV_per_magnetic_atom": 0}]}, "ground_state": {"method": "r²SCAN", "program": "dft", "energy_above_hull_meV_per_atom": 0}, "notes_on_the_results": {"notes": ["By their coarse meshes of k-points, the list's energies can be several meV off.", "Spins are opposed in all of the Co1–Co2 pairs at 2.81 Å and in all of the Co2–Co3 pairs at 2.81 Å.", "This is the lowest state found from 30 collinear starts. The list's distances and energies, per Co, are from rougher runs with fewer k-points, on the structure relaxed from parallel spins. With the two compared states relaxed and with the full k-points, this state lies 13.8 meV per Co below the state that parallel spins led to. The order that is lowest in the list has no final run to set against this one, so the pattern of the opposed spins is in doubt. Some spins of a parallel start turned over by themselves, so there is no relaxed parallel state to compare with. The list leaves out further states, from −6.3 up.", "In its magnetic order, a distortion strains the crystal by up to 1.5%, which is averaged out in the structure that is given."]}}